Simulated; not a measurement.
{"property": "migration barrier of a dopant or an impurity", "host": "ZrSiO4", "host_structure": "zircon-type", "guest": "Ti", "defect": "interstitial Ti", "charge": 2, "unpaired_electrons": 2, "choice_of_charge": "A rough first look in r²SCAN tried the charges +4, +3 and +2. This one was taken as the lowest of those over part of the gap. It needn't be the stable one at a given Fermi level.", "definition": "The highest point of the lowest path that was found on which the guest can travel without end in at least one direction, counted from the defect's lowest form (a form is a relaxed local minimum), at a fixed charge and spin. As for diffusion in equilibrium, the path needn't pass through that form, though a guest that starts there has to get out of it first. The guest may take a host atom's site while that atom stays beside it (within 3.3 Å for the lowest form, unless the path has a lower one, and about 4.7 Å on the way, or 0.3 Å more in the larger cell). It leaves out the energy to form the defect, and any trapping at others.", "method": "Plane-wave PAW DFT in our DFT code, on the host's r²SCAN lattice, with the supercell fixed and all atoms free. Forms were relaxed from many starts and joined by climbing-image elastic bands, in r²SCAN at 420 eV, in 96 sites with one mean-value k-point. The search then went on from its low forms and hops in 324 sites with the Γ point. In all it took 123 relaxations and 66 bands in r²SCAN. r²SCAN's barrier is from single points on the deciding structures, at 520 eV with one mean-value k-point. HSE06's adds to each of those the change from r²SCAN to HSE06 in the 96-site cell, where both relaxed the forms and the bands. HSE06 had no search of its own. The number of unpaired electrons was held, and a path on which it changes could be lower. A charged cell has a uniform background, and no correction, which would nearly cancel in a barrier. There is no zero-point, thermal, spin–orbit or added dispersion term.", "known_errors": "Against measured barriers of interstitials, r²SCAN missed 13 in covalent semiconductors, mostly silicon, by 0.11 eV on average (at worst 0.75 too low); 5 of H, Li and He in TiO₂, SnO₂ and In₂O₃ by 0.42 eV on average (at worst 1.15 too low); and 10 loosely measured ones, most in nitrides, by 0.43 eV on average (at worst 1.15 too low). HSE06 did about as well. None was of a halogen or in HfO₂, ZrO₂ or Al₂O₃, and a measured barrier can include trapping or be along a harder direction. The search can miss a lower form or path. A second one, with other random starts and twice the effort, moved 3 of 97 barriers by over 0.1 eV. VASP, on the same structures, came within 0.02 eV of 18 r²SCAN barriers of closed-shell defects in hosts with a gap, on average, and 0.11 at worst.", "migration_barrier_eV": {"r2SCAN": 0.31, "HSE06": 0.32}, "r2SCAN_barrier_is_for_travel": "along [0 0 1]", "directions": {"about": "These are r²SCAN's as relaxed, and those by extent count from form A. Directions and planes are in the conventional cell, and stand for their equivalents, which together may span more dimensions than one path does. All but the lowest had a lighter search, and so are upper bounds.", "r2SCAN_barriers_by_extent_of_travel_eV": {"along [0 0 1]": 0.31, "in all three dimensions": 2.86}}, "path": {"about": "Structures and energies here are r²SCAN's as relaxed, before the final single points, and energies count from form A. A letter stands for all of a form's copies by symmetry, and a hop may be taken either way. Up to five of the lowest forms are listed, with those on the path. Other atoms than those named may lie well off their sites.", "forms": {"A": {"r2SCAN_energy_eV": 0.0, "is": "Ti between the sites. Nearest to the guest are 6 O at 2.03 to 2.10 Å."}, "B": {"r2SCAN_energy_eV": 0.31, "is": "Ti between the sites. Nearest to the guest are 4 O at 1.98 to 2.03 Å and 2 O at 2.32 Å."}, "C": {"r2SCAN_energy_eV": 2.81, "is": "Ti between the sites. Nearest to the guest are 6 O at 1.97 to 2.15 Å and 2 Si at 2.24 Å."}}, "hops": [{"hop": 1, "between": ["B", "A"], "largest_moves": "Ti by 0.8 Å", "r2SCAN_energies_along_it_eV": [0.31, 0.31, 0.24, 0.09, 0.0], "is_the_highest": true}], "a_sequence_of_hops_that_repeats": [1, 1], "at_the_highest_saddle": "Nearest to the guest are 6 O at 1.98 to 2.44 Å."}, "other_spins_with_energies_over_this_lowest_form": [{"unpaired_electrons": 0, "is_a_closed_shell": true, "lowest_form_eV": {"r2SCAN_in_the_smaller_cell": 0.26}, "top_of_its_path_eV": {"r2SCAN_in_the_smaller_cell": 0.51}}], "r2SCAN_as_relaxed_by_sites_in_the_supercell_eV": {"96": 0.35, "324": 0.31, "96, for the larger cell's form and saddle": 0.35}, "structures": {"about": "The cells are the host's r²SCAN ones. The atoms are those within 4.5 Å of the guest, in Å from it, as r²SCAN relaxed them. The saddle needn't lie beside the lowest form.", "space_group": "I4_1/amd (141)", "conventional_cell_ang": [[6.624, 0.0, 0.0], [0.0, 6.624, 0.0], [0.0, 0.0, 5.988]], "supercell_ang": [[-9.935, 9.935, 8.982], [9.935, -9.935, 8.982], [9.935, 9.935, -8.982]], "lowest_form": ["Ti 0.00 0.00 0.00", "O -1.97 -0.40 -0.29", "O 1.97 -0.40 0.28", "O -0.46 1.66 1.15", "O 0.46 1.66 -1.15", "O -0.39 -1.42 1.50", "O 0.39 -1.42 -1.50", "Si -1.84 -1.68 0.75", "Si 1.84 -1.68 -0.75", "Zr -1.82 1.87 -0.81", "Zr 1.82 1.87 0.81", "O 1.67 0.52 2.63", "O -1.67 0.52 -2.64", "Zr 1.75 -1.62 2.27", "Zr -1.75 -1.62 -2.27", "Si -1.70 1.73 2.24", "Si 1.70 1.73 -2.24", "O -1.78 -2.84 -0.35", "O 1.78 -2.84 0.35", "O -2.91 1.79 1.16", "O 2.91 1.79 -1.17", "O -1.69 0.49 3.29", "O 1.69 0.49 -3.29", "O -2.90 -1.68 1.92", "O 2.90 -1.68 -1.93", "O -1.64 3.87 -0.33", "O 1.65 3.87 0.33", "O 1.68 2.96 2.69", "O -1.68 2.96 -2.69", "O -3.83 1.75 -1.19", "O 3.83 1.75 1.19", "O 0.42 -1.57 4.10", "O -0.42 -1.57 -4.10", "Si 1.66 1.72 3.74", "Si -1.66 1.72 -3.75", "Zr -1.71 -1.58 3.82", "Zr 1.71 -1.58 -3.82"], "highest_saddle": ["Ti 0.00 0.00 0.00", "O 1.87 -0.54 0.32", "O -0.55 1.82 -0.60", "O -1.79 -0.47 0.82", "O -0.49 -1.68 -1.07", "O 0.41 1.46 1.65", "O 1.44 0.43 -1.92", "Si -1.86 -1.82 -0.15", "Zr 1.83 1.86 -0.15", "Si 1.72 -1.79 1.38", "O 0.38 -1.65 2.28", "Zr -1.82 1.76 1.39", "Si -1.80 1.70 -1.67", "Zr 1.73 -1.78 -1.67", "O -1.72 0.41 -2.65", "O 1.68 -2.95 0.26", "O -2.97 1.69 -0.56", "O -1.81 -2.94 0.97", "Si 1.60 1.59 2.81", "O -1.71 0.42 3.22", "O -2.97 -1.77 -1.28", "Zr -1.72 -1.71 2.88", "O 2.85 1.71 1.78", "Si 1.56 1.61 -3.10", "O 0.39 -1.68 -3.51", "O 1.67 2.88 -2.07", "Zr -1.74 -1.68 -3.19", "O 1.59 3.83 0.28", "O 3.80 1.63 -0.58", "O 2.87 -1.78 2.49", "O 1.63 0.38 3.88", "O -1.73 3.78 0.95", "O 3.75 -1.70 -1.24", "O -1.78 2.88 -2.76", "O 0.36 1.64 -4.17"]}, "warnings_in_any_run_including_those_set_aside": {"cutoff_below_recommended": "The cutoff of 420 eV is below the recommended 500 eV.", "changed_orbitals": "An atom's p, d or f electrons moved to other orbitals or atoms between two SCF runs.", "changed_spin": "The magnetic moment of an atom or the cell changed by 0.4 Bohr magnetons between two SCF runs.", "neb_electronic_states": "The barrier may be based on energies from two different electronic states.", "neb_end_point": "The first end point is at least 1.306 eV higher than another geometry on the same side of the energy maximum, so the barrier from this end point is underestimated."}, "run_times": ["a first look at one charge, with several r²SCAN relaxations side by side, in our DFT code (97 atoms): 535 s on 16 vCPUs (AMD EPYC).", "a stretch of the search, which is many r²SCAN relaxations and elastic bands, in our DFT code, 3 runs (97 atoms): 3,270 to 6,366 s each on 16 vCPUs (AMD EPYC).", "r²SCAN single point, in our DFT code, 6 runs (97 atoms): 9 to 20 s each on 16 vCPUs (AMD EPYC).", "a stretch of the search, which is many r²SCAN relaxations and elastic bands, in our DFT code (325 atoms): 2,725 s on 32 vCPUs (AMD EPYC).", "r²SCAN single point, at the higher cutoff and on the finer mesh, in our DFT code, 2 runs (325 atoms): 192 to 208 s each on 16 vCPUs (AMD EPYC).", "relaxations in r²SCAN and then in HSE06, in our DFT code (97 atoms): 276 s on 16 vCPUs (AMD EPYC).", "elastic bands in r²SCAN and then in HSE06, with their ends' relaxations, in our DFT code (97 atoms): 1,074 s on 16 vCPUs (AMD EPYC).", "HSE06 single point, in our DFT code (97 atoms): 130 s on 16 vCPUs (AMD EPYC)."]}